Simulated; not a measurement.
{"formula": "Sr3GaP3", "space_group": "Cmce", "property": "band gap", "method": {"name": "HSE06, without phonons or spin–orbit coupling, but for the values that name the coupling", "program": "dft", "known_error": "In our tests on 150 semiconductors to which it gave 1 to 4 eV, HSE06 missed the measured gap by 0.3 eV on average, and was up to about 1 eV too narrow in ionic ones."}, "caution": "The crystal's structure or ground state is in some doubt; see the notes after the results.", "values": {"band_gap_eV": 1.38, "gap_type": "direct", "valence_top_at": "Γ", "conduction_bottom_at": "Γ", "least_direct_gap_eV": 1.38, "band_gap_with_spin_orbit_eV": 1.37}, "structure": {"cell": {"a": 18.733, "b": 6.382, "c": 12.385}, "sites": [["Sr", "8f", 0, 0.1781, 0.1492], ["Sr", "16g", 0.1764, 0.1901, 0.8692], ["Ga", "8d", 0.4138, 0, 0], ["P", "8f", 0, 0.2042, 0.3983], ["P", "16g", 0.1588, 0.2044, 0.6199]], "relaxed_in": "r²SCAN+rVV10", "starting_structure": "a measured one from the Crystallography Open Database"}, "ground_state": {"method": "r²SCAN+rVV10", "program": "dft", "energy_above_hull_meV_per_atom": 0, "band_gap_eV": 0.98, "magnetic_order": "none"}, "notes_on_the_results": {"notes": ["The gap with spin–orbit coupling is HSE06's, less the 0.01 eV that the coupling takes from the gap in r²SCAN on this structure.", "The remaining notes are on the crystal's structure and ground state.", "Learned potentials relaxed some other structures of this formula and put them higher, and DFT didn't calculate them, so one may still be lower."]}, "run_times": {"this_property": ["HSE06 single point (28 atoms, 12 k-points): 13 s on 32 vCPUs (AMD EPYC).", "r²SCAN single point (28 atoms, 12 k-points): 9 s on 4 vCPUs (AMD EPYC).", "r²SCAN single point (28 atoms, 48 k-points): 8 s on 16 vCPUs (AMD EPYC).", "r²SCAN single point with band energies (28 atoms, 12 k-points, bands at 31 k-points): 15 s on 16 vCPUs (AMD EPYC).", "r²SCAN single point with band energies (28 atoms, 12 k-points, bands at 4 k-points): 13 s on 4 vCPUs (AMD EPYC).", "r²SCAN+SOC single point with band energies (28 atoms, 12 k-points, with a search for the band edges over many further k-points): 33 s on 16 vCPUs (AMD EPYC).", "Together these used 23 vCPU-minutes.", "Of these, the runs added for a study of the band edges with spin–orbit coupling (methods run: r²SCAN, r²SCAN+SOC) used 16 vCPU-minutes.", "A calculation may also rest on runs that weren't added for it."]}}